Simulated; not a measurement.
{"property": "core-level binding energies and their shifts (XPS)", "surface": "bare Al(111)", "species": "What this step leaves on the surface.", "step": "Dissociative adsorption, on bare Al(111): H₂O dissociates at a bond to H", "equation": "H₂O → OH* + H*", "notation": "A star marks what is bound to the surface.", "molecules": ["H₂O, water"], "structure_from": "r²SCAN+rVV10 in our DFT code relaxed it, after a search with a learned potential. In that functional the step's energy is -0.98 eV, where a negative one is downhill. That doesn't show that the step occurs, and the product may have lower forms.", "series": ["Core levels after a step on several surfaces: H₂O dissociates at a bond to H, changing the surface", "Core levels after a step on bare Al(111): HY dissociates at a bond to H, changing the molecule HY"], "slab": "The slab was cut from the bulk crystal, with 4 atomic layers. The lowest 2 are held at the bulk's places. Here its cell has 64 Al, O and 2 H in all, on 1.10 nm², which makes 0.91 of the added species per nm².", "definition": "A binding energy is the energy that takes one electron out of that atom's core shell, with the other electrons relaxed and the nuclei held, as in the main line of an X-ray photoelectron spectrum (XPS). It counts from the Fermi level. For a shift from a gas, the clean face's work function is added. A shift is this line less the other, so that a positive one is a higher binding energy. Its initial-state part is the change in the depth of the shell's Kohn–Sham level without a hole, and its final-state part is the rest, which is negative where the hole is better screened. Satellites, multiplets and vibrations are left out.", "method": "Plane-wave PAW DFT in VASP 6.6.1, in r²SCAN, RPBE and PBEsol, all on that one structure, with a cutoff of 450 eV, real-space projectors, Gaussian smearing of 0.15 eV, a Γ-centred 3×3 mesh, and the Coulomb kernel cut off across the vacuum. The PAW files are Al_GW, O and H. Each energy is the difference of two self-consistent total energies, with and without the hole (ΔSCF). The hole is spherical and has no spin, and the rest of the core is frozen. The runs have no spin. The electron goes to the Fermi level. Our own classical correction, for a charge and its mirror image with the calculated dipole, takes out the repulsion of the hole's periodic images. Charges are Bader's, from critic2, and count the hole's own. They're only a rough guide to a shift, since a hole makes its atom's basin swell, and the border between two atoms of one element moves easily. So a species' gain of Bader electrons overstates what the hole draws from the slab, most of all where its atom is bonded to the surface. A bond here is a distance within about 0.4 Å of the sum of two covalent radii.", "scale": "The calculation gives only differences, so each functional is made to match one measured line of each element, which no shift depends on: O 1s at 539.9 eV in H2O gas (as given by Ozaki et al., 2016); Al 2p3/2 at 72.7 eV from the Fermi level in aluminium (as given by Preobrajenski et al., 2021).", "known_errors": "Our lab check was on faces of metals, clean and with atoms or small molecules. r²SCAN missed 19 measured shifts of the substrate's own top atoms by 0.07 eV on average, or 20% of their mean size (RPBE by 0.06 eV and PBEsol by 0.06 eV), and by 0.1 at most, and had the right sign in 15 of the 15 of 0.2 eV or more. It missed 34 binding energies by 0.20 eV on average, or 0.05% (RPBE by 0.26 eV and PBEsol by 0.27 eV), and by 0.7 at most. In a change of those from one species or surface to another it missed by 0.29 eV, or 23% of the changes' mean size. That met our own marks. It had no case like this one, with such a species on this sort of substrate, so these values' errors may be larger. On the molecules by which we chose the PAW files, r²SCAN's shifts differed on average from those of all-electron PySCF, whose whole core relaxes, by 0.03 eV for O (2%; 8 molecules; 0.05 eV in the final-state part alone) and 0.15 eV for Al (6%; 6 molecules; 0.09 eV in the final-state part alone). In tests on Al, Cu or Ru, a line moved by 0.02 eV on average and 0.07 at most with the holes twice as far apart, at the same coverage (6 holes, in PBEsol); by 0.01 eV on average and 0.02 at most with a finer k-mesh (6 holes, in PBEsol); by 0.04 eV on average and 0.14 at most with a cutoff of 600 eV and exact projectors (6 holes, in r²SCAN). At the top of a tall species the holes' distance moved one by 0.11 eV. No thicker slab of a metal was tested. No shift of a surface species from a free molecule was checked against measurements, and such a one also has the error of the face's vacuum level. The lines are for this coverage, and include the field of the species in the other cells. In three PBEsol tests outside metals, a quarter of the coverage moved a line by 0.14 to 0.37 eV, or 14 to 27% of the species' change to the vacuum level. A line also depends on its structure: bonds 0.02 Å shorter moved one molecule's Hf 4f by 0.22 eV.", "substrate": {"about": "Its own lines are of a hole in a supercell of 64 atoms of the bulk crystal, at the slab's calculated lattice. The scales' crystals have lattices of their own, so even a pure metal's line can differ a little from the one that sets its scale.", "binding_energy_eV": {"Al 2p3/2": {"r²SCAN": 72.65, "RPBE": 72.64, "PBEsol": 72.64}}, "clean_face's_work_function_eV": {"r²SCAN": 4.07, "RPBE": 3.97, "PBEsol": 4.1}, "work_function_with_the_species_in_r²SCAN_eV": 4.08}, "lines": [{"line": "O 1s", "atom": "O1", "which_is": "O in OH, bonded to H, and to 2 Al of the surface", "atoms_like_it_with_itself": 1, "bond_lengths_ang": {"H": [1.0], "surface Al": [1.88, 1.88]}, "height_over_the_clean_face's_outermost_heavy_atom_ang": 1.2, "binding_energy_eV": {"r²SCAN": 532.0, "RPBE": 531.92, "PBEsol": 532.06}, "shifts": [{"from": "free H2O's O bonded to 2 H", "eV": {"r²SCAN": -3.83, "RPBE": -4.01, "PBEsol": -3.75}, "initial-state_part_in_r²SCAN_eV": 1.03, "final-state_part_in_r²SCAN_eV": -4.86}], "in_r²SCAN": {"bader_charge_without_and_with_the_hole_e": [-1.64, -1.04], "species'_gain_of_bader_electrons_with_the_hole": 0.33, "correction_for_the_hole's_images_already_included_eV": 0.0}}, {"line": "Al 2p3/2", "atom": "Al2", "which_is": "surface Al bonded to 8 Al, and to O of the species", "atoms_like_it_with_itself": 2, "bond_lengths_ang": {"Al": "2.72 to 2.91", "species O": [1.88]}, "height_over_the_clean_face's_outermost_heavy_atom_ang": 0.1, "binding_energy_eV": {"r²SCAN": 73.2, "RPBE": 73.2, "PBEsol": 73.19}, "shifts": [{"from": "the substrate's own line", "eV": {"r²SCAN": 0.54, "RPBE": 0.55, "PBEsol": 0.55}, "initial-state_part_in_r²SCAN_eV": 0.47, "final-state_part_in_r²SCAN_eV": 0.07}], "in_r²SCAN": {"bader_charge_without_and_with_the_hole_e": [0.6, -0.63], "correction_for_the_hole's_images_already_included_eV": 0.0}}, {"line": "Al 2p3/2", "atom": "Al3", "which_is": "surface Al bonded to H and 7 Al", "atoms_like_it_with_itself": 1, "bond_lengths_ang": {"H": [1.65], "Al": "2.67 to 3.01"}, "height_over_the_clean_face's_outermost_heavy_atom_ang": 0.2, "binding_energy_eV": {"r²SCAN": 72.57, "RPBE": 72.62, "PBEsol": 72.62}, "shifts": [{"from": "the substrate's own line", "eV": {"r²SCAN": -0.08, "RPBE": -0.02, "PBEsol": -0.02}, "initial-state_part_in_r²SCAN_eV": -0.1, "final-state_part_in_r²SCAN_eV": 0.02}], "in_r²SCAN": {"bader_charge_without_and_with_the_hole_e": [0.69, -0.77], "correction_for_the_hole's_images_already_included_eV": 0.0}}], "agreement_of_the_functionals": {"shifts_whose_sign_they_agree_on": 2, "shifts_whose_sign_they_disagree_on": 0, "other_shifts_within_0.1_eV_of_zero_in_one_or_more": 1, "their_mean_span": "0.11 eV, or 7% of the shifts' mean size"}, "clean_face's_top_atoms'_binding_energies_in_r²SCAN_eV": ["Al bonded to 9 Al, 0.0 Å deep: 72.58", "Al bonded to 12 Al, 2.3 Å deep: 72.63"], "structure": {"about": "In Å, with z along the outward normal. The atoms with lines are numbered, and the rest of the species and the slab's nearest atoms follow.", "cell_ang": [[11.281, 0.0, 0.0], [-5.641, 9.77, 0.0], [0.0, 0.0, 19.0]], "atoms": ["O1 0.00 0.00 0.00", "Al2 1.45 0.21 -1.17", "Al3 0.00 -2.63 -1.04", "H 0.00 -0.86 0.51", "H 0.00 -2.35 0.59", "Al -1.45 0.21 -1.17", "Al 1.46 -4.85 -1.26", "Al -1.47 -4.85 -1.27", "Al 2.80 2.58 -1.24", "Al 4.22 0.14 -1.20", "Al 0.00 -3.93 -3.56", "Al 2.81 -2.29 -1.25", "Al -2.82 -2.29 -1.25", "Al 1.37 -1.48 -3.46", "Al 0.00 0.96 -3.50", "Al 2.82 0.96 -3.56", "Al 0.00 2.72 -1.34", "Al -1.37 -1.48 -3.46"]}, "run_times": ["the ground state of a slab in VASP, in PBEsol and then RPBE and then r²SCAN (67 atoms): 354 s on 16 vCPUs (AMD EPYC).", "a core hole of a slab in VASP, in PBEsol and then RPBE and then r²SCAN, 3 runs (67 atoms): 313 to 530 s each on 16 vCPUs (AMD EPYC)."]}